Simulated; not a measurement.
{"formula": "Tl3Mn2SnF9", "space_group": "P-3m1", "property": "magnetic ground state among collinear orders", "method": {"name": "r²SCAN+U (U = 1.7 eV on Mn)", "program": "dft", "known_error": "On oxides and halides with a U in our tests, it told rightly whether a magnet has a net moment or is an antiferromagnet in 158 of 184, missed measured ordered moments by 0.3 μB on average, and gave an order to 10 of 11 that really have none. Its competing phases and elements may have used any of our builds. Put on one zero, their energies agreed within 0.13 meV per atom in nine of ten, but about one magnetic run in fifty ended in another state."}, "notes": ["The moments are spins alone, and a site's is that within a sphere whose radius is about 0.4 of its atom's shortest bond.", "The values with spin–orbit coupling rest on a further run, with no atom moved and the spins started along c. All the others leave it out.", "In our tests on five chlorides and bromides, the gap in r²SCAN with a U was up to 1.5 eV too narrow. We have tested no fluoride, whose gap may be several eV too narrow.", "With spin–orbit coupling a gap in r²SCAN+U is usually too narrow, so it needn't be nearer the real one than the gap without."], "caution": "Some of these results are doubtful; see the notes after them.", "values": {"magnetic_order": "antiferromagnetic", "kind_of_order_is_decided_in_this_method": true, "net_moment_μB_per_formula_unit": 0.0, "site_moments_μB": {"Mn": [4.22, -4.22]}, "with_spin_orbit": {"sizes_of_spin_moments_μB": {"Mn": 4.22}}, "without_it_on_the_same_k_points": {"sizes_of_spin_moments_μB": {"Mn": 4.22}}, "list_of_orders": [{"order": "the ground state's order (spins opposed in all of the Mn–Mn pairs at 4.29 Å and all at 6.42 Å)", "energy_meV_per_magnetic_atom": -11.4}, {"order": "spins opposed in all of the Mn–Mn pairs at 4.29 Å and none at 6.42 Å", "energy_meV_per_magnetic_atom": -10.2}, {"order": "spins opposed in 2/3 of the Mn–Mn pairs at 4.29 Å and 1/3 at 6.42 Å", "energy_meV_per_magnetic_atom": -8.0}, {"order": "spins opposed in 2/3 of the Mn–Mn pairs at 4.29 Å and 2/3 at 6.42 Å", "energy_meV_per_magnetic_atom": -7.0}, {"order": "parallel spins", "energy_meV_per_magnetic_atom": 0}]}, "structure": {"cell": {"a": 6.123, "c": 7.779}, "sites": [["Tl", "1a", 0, 0, 0], ["Tl", "2d", "1/3", "2/3", 0.3047], ["Mn", "2d", "1/3", "2/3", 0.8445], ["Sn", "1b", 0, 0, 0.5], ["F", "3e", 0.5, 0, 0], ["F", "6i", 0.1715, 0.8285, 0.6918]], "relaxed_in": "r²SCAN+U (U = 1.7 eV on Mn)", "starting_structure": "a calculated one from the Alexandria database"}, "ground_state": {"method": "r²SCAN+U", "program": "dft", "energy_above_hull_meV_per_atom": 59}, "notes_on_the_results": {"notes": ["By their coarse meshes of k-points, the list's energies can be several meV off.", "Spins are opposed in all of the Mn–Mn pairs at 4.28 Å and in none at 6.12 Å. The spins form alternating (001) layers, 2.4 to 5.4 Å apart. The pairs that F bridges at over 140° are Mn–F–Mn at 4.28 Å (180°), all opposed.", "This is the lowest state found from eight collinear starts. The list's distances and energies, per Mn, are from rougher runs with fewer k-points, on the structure relaxed from parallel spins. With the two compared states relaxed and with the full k-points, this state lies 11.6 meV per Mn below parallel spins. The list leaves out further states, from −4.7 up."]}}